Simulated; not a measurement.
{"formula": "CrMoO4", "space_group": "Cmmm", "property": "relaxed structure and formation energy", "method": {"name": "r²SCAN+U (U = 1 eV on Cr and 2.7 eV on Mo)", "program": "dft", "known_error": "On oxides and halides with a U in our tests, it missed measured formation enthalpies by 0.03 eV per atom and volumes by 1% on average. Its competing phases and elements may have used any of our builds. Put on one zero, their energies agreed within 0.13 meV per atom in nine of ten, but about one magnetic run in fifty ended in another state."}, "notes": ["The hull is built from a list of measured and predicted phases of these elements, in the same method. Most of those were relaxed by a learned potential and then loosely by DFT, which in a few left the potential's cell as it was.", "The energies of the metals with a U, and of O₂, F₂ and Cl₂, each have a shift that is fitted to measured formation enthalpies.", "A label such as O1 counts that element's sites, in the structure's order.", "The formation energy is relative to Cr's fitted energy, Mo's fitted energy and O₂'s fitted energy.", "The gap in r²SCAN+U may be too narrow, but a U on Mo or W can also open a gap in a crystal that is really a metal.", "r²SCAN+U can choose the wrong magnetic order, or give one to a crystal that really has none."], "caution": "Some of these results are doubtful; see the notes after them.", "structure": {"cell": {"a": 6.363, "b": 6.484, "c": 3.079}, "sites": [["Cr", "2a", 0, 0, 0], ["Mo", "2c", 0.5, 0, 0.5], ["O", "4h", 0.1997, 0, 0.5], ["O", "4i", 0, 0.3033, 0]], "relaxed_in": "r²SCAN+U (U = 1 eV on Cr and 2.7 eV on Mo)", "before_relaxation": {"source": "a calculated one from the Materials Project", "space_group": "Cmmm", "cell": {"a": 6.445, "b": 6.665, "c": 2.912}, "sites": [["Cr", "2a", 0, 0, 0], ["Mo", "2c", 0.5, 0, 0.5], ["O", "4h", 0.2041, 0, 0.5], ["O", "4i", 0, 0.2948, 0]]}}, "values": {"formation_energy_eV_per_atom": -2.16, "energy_above_hull_meV_per_atom": 0, "band_gap_eV": 0.22, "gap_is_direct": false, "least_direct_gap_eV": 0.27, "density_g_per_cm3": 5.54, "volume_Å3_per_atom": 10.58, "magnetic_order": "ferromagnetic", "kind_of_order_is_decided_in_this_method": true, "net_moment_μB_per_formula_unit": 4.0, "dimensions_of_bonding": 3, "is_polar": false, "nearest_neighbours_Å": {"Mo–O": 1.91, "Cr–O": 1.97}, "neighbours": {"Cr": "6 O (2 at 1.97 and 4 at 2.00 Å) [CrO₆ octahedron, angles 79 to 101°]", "Mo": "6 O (2 at 1.91 and 4 at 2.00 Å) [MoO₆ octahedron, angles 79 to 101°]", "O1": "1 Mo at 1.91 Å and 2 Cr at 2.00 Å", "O2": "1 Cr at 1.97 Å and 2 Mo at 2.00 Å"}, "shortest_distances_of_other_pairs_Å": {"Cr–Cr": 3.08, "Mo–Mo": 3.08, "Cr–Mo": 3.53}, "lowest_mixture_of_other_formulas": [{"formula": "Cr2Mo3O12", "space_group": "Pbcn", "share_of_atoms": 0.472, "formation_energy_eV_per_atom": -2.062, "structure_is_from": "the Materials Project"}, {"formula": "Cr2O3", "space_group": "R-3c", "share_of_atoms": 0.278, "formation_energy_eV_per_atom": -2.375, "structure_is_from": "the Materials Project"}, {"formula": "MoO2", "space_group": "P4_2/mnm", "share_of_atoms": 0.25, "formation_energy_eV_per_atom": -2.052, "structure_is_from": "the Materials Project"}], "energy_above_that_mixture_meV_per_atom": -13}, "notes_on_the_results": {"notes": ["A learned potential took the relaxation's first steps, and DFT finished it. Its relaxation looked for no distortion of lower symmetry, except any that an order of spins or orbitals brings. A separate calculation of its harmonic phonons, in the same method, gave an imaginary mode. That may mean that the crystal would distort at 0 K, but in a metal or a magnet it can also be only an error of that calculation. These values are for the structure as given.", "Through its 6 O, Cr shares edges with 2 Cr, and corners with 8 Mo. Through its 6 O, Mo shares edges with 2 Mo, and corners with 8 Cr.", "Another structure of this formula, one built by analogy with a form of MnMoO₄, in space group P2/c, lies 43 meV per atom above the crystal.", "Occupations of the d shells' natural orbitals, out of 1 for each spin, with U = 1 eV on Cr and 2.7 eV on Mo: Cr, majority 0.98, 0.96 × 2, 0.34, 0.30 and minority 0.23 × 2, 0.09 × 2, 0.07; Mo, majority 0.97, 0.44, 0.42, 0.37, 0.34 and minority 0.37, 0.36, 0.26, 0.25, 0.15.", "The electrons with a U may settle in several states, and this is the lowest that a search found in this cell.", "The band gap is indirect, from the zone-boundary point k = (0, 1, 0) to Γ. Both edges of the gap belong to the majority spin. The least direct gap within one spin lies at the zone-boundary point k = (0, 1, 0). Here k is in the reciprocal axes of the conventional cell.", "A U works against bonds between atoms of Mo or W, and favours moments in their place. In our tests the U stretched the Mo–Mo pairs of four halides 0.6 to 0.7 Å beyond their measured lengths, which r²SCAN alone missed by 0.2 to 0.3. It stretched two other crystals' by 0.2, and left several as they were. In this crystal, atoms of Mo or W have moments, and their polyhedra share edges or faces. Not all such neighbours really bond. But if these do, their moments, their couplings and the gap may be false, and a form with shorter bonds may be more stable. An oxide may also seem much more stable than it is: of 36 with such moments, the U lowered the energy above the hull in 28, and by over 100 meV per atom in 11."]}, "run_times": {"relaxation_and_ground_state": ["r²SCAN+U single point, 18 runs: from 6 s (6 atoms, 128 k-points, spin-polarised) to 19 s (12 atoms, 300 k-points, spin-polarised) on 4 vCPUs (AMD EPYC), summing to 3.1 min.", "r²SCAN+U single point, 8 runs (spin-polarised): from 6 s (12 atoms, 192 k-points, light settings) to 17 s (24 atoms, 144 k-points) on 16 vCPUs (AMD EPYC), summing to 80 s.", "r²SCAN+U search for the lowest filling of the orbitals, 2 runs (6 atoms, 54 k-points, spin-polarised, light settings): 4 to 15 s each on 4 vCPUs (AMD EPYC).", "r²SCAN+U relaxation (6 atoms, 300 k-points, spin-polarised, 6 steps): 16 s on 4 vCPUs (AMD EPYC).", "r²SCAN+U relaxation, 2 runs (spin-polarised): 10 s (12 atoms, 160 k-points, 5 steps) and 34 s (24 atoms, 100 k-points, 10 steps) on 16 vCPUs (AMD EPYC).", "r²SCAN+U single point with band energies (6 atoms, 576 k-points, bands at 283 k-points, spin-polarised): 9 s on 16 vCPUs (AMD EPYC).", "r²SCAN+U single point with band energies (6 atoms, 576 k-points, bands at 8 k-points, spin-polarised): 11 s on 4 vCPUs (AMD EPYC).", "Together these used 51 vCPU-minutes."]}}